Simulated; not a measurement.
{"material": "NbAu₂ on SiGe(001)", "family": "metallic compounds on silicon and germanium", "design": {"semiconductor": "SiGe", "face": "(001)", "contact": "NbAu2"}, "name": "NbAu₂ on SiGe(001)", "semiconductor": "SiGe", "semiconductor_face": "(001)", "contact": "NbAu2", "contact_structure": "relaxed from COD 1510446", "contact_space_group": "P6/mmm", "spin": "none, so any magnetic order is left out", "terminating_element": null, "segregated_element": null, "method": "Periodic cells of alternating semiconductor and contact, each with two interfaces and its own orientation of the contact, which takes the strain. The learned potential PET-MAD chose each cell's endings and arrangement. Our DFT code then relaxed all but the semiconductor's middle in r²SCAN (PAW, 480 eV). A barrier joins r²SCAN's Fermi level to the bulk's HSE06 band edges through the electrostatic potential in that middle, with spin–orbit coupling in the valence edge. It and the interface energy are means of the cell's two interfaces. The interface energy is against the bulk semiconductor and the strained contact, whose strain energy is the learned potential's, at the chemical potentials given, which are in the middle of any range that is left free, and against the pure element for any added atoms. That with no reservoir has each cell at the potentials that favour it least, of those that the two crystals allow. A relaxation has settled once its forces are under 0.12 eV/Å and the next step promises under 0.03 eV, or once they are under 0.35 eV/Å and two steps have gained under 0.03 eV.", "check_against_measurements": {"summary": "This method failed its comparison with measurements on such contacts. Against published barriers of 12 compound contacts on Si and Ge, half of them sputtered nitrides and most with one reading, it was 0.30 eV off (root mean square). The difference between two contacts was 0.36 eV off, which is worse than the 0.26 eV of predicting none, and had the right sign in only 7 of 18 pairs that differ by 0.2 eV or more. Three of the nitrides, including the worst miss, had an amorphous layer at the interface, which the calculation lacks, but it fails without them too. SiGe and interface energies are unchecked. So these values are this method's, and aren't known to be a real contact's.", "properties": {}}, "notes": ["every interface is clean and at 0 K; the search lets the outer 3 to 4 Å of each crystal mix, which for a reactive metal can take up most or all of the contact, as that may be only 11 Å thick", "the search is short and can miss the lowest arrangement, and the barriers have no image lowering or band bending", "the k-mesh is shifted to leave out the zone's centre, so states at a band's very edge aren't sampled; a negative barrier means that the Fermi level lies in the band, and its size is rough", "VASP supplied the band edges' small steps from the k-mesh to the true extrema, and the spin–orbit shift", "SiGe is an ordered crystal, which stands for the alloy with equal parts"], "caution": "Some of these results are doubtful; see the notes after them.", "electron_barrier_eV": 0.68, "hole_barrier_eV": 0.35, "hse06_band_gap_eV": 1.03, "interface_energy_J_per_m2": 0.95, "interface_energy_with_no_reservoir_J_per_m2": 1.05, "values_are": "means over the cells", "cells_without_a_result": 0, "barrier_standard_error_eV": 0.09, "barrier_standard_error_is": "from these cells' scatter", "chemical_potentials_against_the_elements_eV": {"Si": 0.01, "Ge": 0.01, "Nb": -0.26, "Au": -0.12}, "cells": [{"contact_face": "(0001)", "contact_strains_percent": [0.9, -2.9], "area_angstrom2": 92.2, "formula": "Au50Ge48Nb20Si53", "electron_barrier_eV": 0.85, "hole_barrier_eV": 0.18, "interface_energy_J_per_m2": 0.9, "k_mesh": [4, 2, 1], "largest_force_eV_per_angstrom": 0.08, "relaxation_settled": true, "thickest_mixed_layer_angstrom": 2.0, "contact_atoms": 70, "contact_atoms_over_3.6_angstrom_from_the_semiconductors": 35, "structure_from_the_learned_potential": {"lattice_angstrom": [[-7.841, 0.0, 0.0], [-3.921, -11.762, 0.0], [-0.047, 1.153, 36.61]], "species": ["Au", "Au", "Au", "Au", "Au", "Au", "Au", "Au", "Au", "Au", "Nb", "Nb", "Nb", "Nb", "Nb", "Si", "Au", "Au", "Au", "Au", "Au", "Au", "Au", "Au", "Au", "Si", "Si", "Si", "Si", "Si", "Ge", "Ge", "Ge", "Ge", "Ge", "Ge", "Si", "Si", "Si", "Si", "Si", "Si", "Ge", "Ge", "Ge", "Ge", "Ge", "Ge", "Si", "Si", "Si", "Si", "Si", "Si", "Ge", "Ge", "Ge", "Ge", "Ge", "Ge", "Si", "Si", "Si", "Si", "Si", "Si", "Ge", "Ge", "Ge", "Ge", "Ge", "Ge", "Si", "Si", "Si", "Si", "Si", "Si", "Ge", "Ge", "Ge", "Ge", "Ge", "Ge", "Si", "Si", "Si", "Si", "Si", "Si", "Ge", "Ge", "Ge", "Ge", "Ge", "Ge", "Si", "Si", "Si", "Si", "Si", "Si", "Ge", "Ge", "Ge", "Ge", "Ge", "Ge", "Si", "Si", "Si", "Si", "Si", "Si", "Ge", "Ge", "Ge", "Ge", "Ge", "Ge", "Si", "Si", "Au", "Au", "Au", "Si", "Au", "Au", "Au", "Au", "Au", "Au", "Au", "Au", "Si", "Si", "Nb", "Nb", "Nb", "Nb", "Nb", "Au", "Au", "Au", "Au", "Au", "Au", "Au", "Au", "Au", "Au", "Nb", "Nb", "Nb", "Nb", "Nb", "Au", "Au", "Au", "Au", "Au", "Au", "Au", "Au", "Au", "Au", "Nb", "Nb", "Nb", "Nb", "Nb"], "cartesian_positions_angstrom": [[-9.358, -6.938, -16.119], [-1.447, -2.273, -16.095], [-5.38, -9.328, -16.131], [-6.673, -11.693, -16.14], [-5.421, -4.64, -16.025], [-9.332, -11.668, -16.012], [-6.645, -2.261, -16.063], [-10.581, -9.318, -15.982], [-6.72, -6.994, -15.901], [-2.78, -4.58, -15.855], [-7.912, -9.422, -14.912], [-4.024, -2.211, -14.877], [-4.135, -11.672, -14.721], [-4.175, -6.934, -14.659], [-7.988, -4.534, -14.63], [-9.594, -6.315, -13.732], [-5.372, -9.199, -13.349], [-1.377, -2.245, -13.307], [-6.71, -11.664, -13.281], [-5.675, -5.022, -13.18], [-10.125, -8.64, -13.234], [-9.578, -11.387, -13.197], [-6.358, -2.288, -13.234], [-7.409, -7.225, -12.795], [-3.014, -4.427, -12.721], [-3.953, -2.076, -12.379], [-7.871, -9.603, -12.341], [-3.974, -11.723, -12.038], [-7.888, -3.894, -11.913], [-4.057, -7.936, -11.73], [-3.876, -5.806, -10.653], [-7.785, -5.915, -10.59], [-7.841, -1.882, -10.472], [-3.984, -9.898, -10.38], [-3.931, -1.252, -10.158], [-7.867, -10.458, -10.131], [-9.774, -5.906, -9.19], [-5.834, -5.817, -9.181], [-1.927, -1.892, -9.007], [-5.929, -1.88, -8.994], [-9.868, -9.867, -8.966], [-5.886, -9.866, -8.931], [-1.96, -3.949, -7.725], [-5.876, -7.783, -7.707], [-9.795, -7.82, -7.691], [-5.862, -3.913, -7.688], [-5.947, -0.002, -7.524], [-1.922, -0.018, -7.516], [-7.833, -7.826, -6.278], [-7.842, -3.923, -6.287], [-3.921, -7.833, -6.278], [-3.905, -3.923, -6.276], [-3.934, -0.004, -6.216], [-0.01, -0.002, -6.15], [-7.841, -5.881, -4.852], [-7.841, -1.96, -4.852], [-3.921, -5.881, -4.852], [-3.921, -1.96, -4.852], [-7.841, -9.802, -4.852], [-3.921, -9.802, -4.852], [-5.881, -9.802, -3.465], [-5.881, -5.881, -3.465], [-9.802, -9.802, -3.465], [-1.96, -5.881, -3.465], [-1.96, -1.96, -3.465], [-5.881, -1.96, -3.465], [-5.881, -7.841, -2.079], [-5.881, -3.921, -2.079], [-9.802, -7.841, -2.079], [-1.96, -3.921, -2.079], [-5.881, -11.762, -2.079], [-9.802, -11.762, -2.079], [-3.921, -11.762, -0.693], [-3.921, -7.841, -0.693], [-7.841, -11.762, -0.693], [-7.841, -7.841, -0.693], [-7.841, -3.921, -0.693], [-3.921, -3.921, -0.693], [-3.921, -9.802, 0.693], [-3.921, -5.881, 0.693], [-7.841, -9.802, 0.693], [-7.841, -5.881, 0.693], [-7.841, -1.96, 0.693], [-3.921, -1.96, 0.693], [-5.881, -1.96, 2.079], [-9.802, -9.802, 2.079], [-1.96, -1.96, 2.079], [-5.881, -9.802, 2.079], [-5.881, -5.881, 2.079], [-1.96, -5.881, 2.079], [-9.802, -11.762, 3.465], [-9.802, -7.841, 3.465], [-5.881, -11.762, 3.465], [-5.881, -7.841, 3.465], [-5.881, -3.921, 3.465], [-1.96, -3.921, 3.465], [-3.921, -3.921, 4.852], [-7.841, -11.762, 4.852], [-7.841, -3.921, 4.852], [-3.921, -11.762, 4.852], [-3.921, -7.841, 4.852], [-7.841, -7.841, 4.852], [-3.907, -1.98, 6.266], [-7.82, -9.784, 6.255], [-7.822, -1.982, 6.26], [-3.908, -9.797, 6.231], [-3.963, -5.874, 6.259], [-7.879, -5.88, 6.203], [-9.801, -9.762, 7.628], [-9.807, -5.866, 7.612], [-5.843, -9.79, 7.652], [-5.976, -5.872, 7.632], [-1.938, -2.031, 7.671], [-5.866, -2.009, 7.684], [-9.588, -11.737, 8.944], [-1.748, -0.036, 8.961], [-9.902, -7.794, 9.02], [-6.003, -7.821, 9.036], [-6.044, -3.969, 9.114], [-1.995, -3.991, 9.108], [-4.046, -7.074, 10.349], [-4.033, -4.63, 10.373], [-11.53, -11.599, 10.46], [-3.701, -0.046, 10.461], [-7.989, -7.874, 10.56], [-7.996, -4.053, 10.769], [-5.606, -3.076, 11.933], [-5.558, -8.411, 11.972], [-2.792, -8.25, 12.121], [-6.552, -5.765, 12.13], [-9.33, -5.804, 12.148], [-2.908, -3.4, 12.201], [-1.645, -0.916, 12.213], [-9.427, -10.72, 12.238], [-6.852, -10.444, 12.444], [-6.912, -1.088, 12.515], [-8.109, -3.384, 13.372], [-4.102, -5.828, 13.57], [-8.085, -8.224, 13.567], [-4.126, -1.164, 13.658], [-4.118, -10.477, 13.649], [-5.473, -3.484, 14.838], [-5.462, -8.163, 14.852], [-6.733, -5.822, 14.911], [-2.818, -8.161, 14.928], [-6.735, -10.537, 14.905], [-9.372, -5.816, 14.94], [-2.817, -3.483, 14.994], [-6.739, -1.121, 14.969], [-1.544, -1.134, 14.989], [-9.386, -10.519, 15.017], [-4.14, -1.138, 16.353], [-4.138, -10.505, 16.362], [-8.062, -8.158, 16.29], [-4.142, -5.815, 16.308], [-8.059, -3.486, 16.332], [-6.731, -10.529, 17.676], [-2.822, -8.172, 17.768], [-6.736, -5.81, 17.777], [-2.811, -3.479, 17.845], [-6.732, -1.124, 17.738], [-9.384, -10.525, 17.8], [-5.468, -8.162, 17.686], [-9.392, -5.82, 17.732], [-5.462, -3.478, 17.72], [-1.535, -1.128, 17.749], [-4.134, -1.13, 19.064], [-4.128, -10.514, 19.146], [-8.056, -8.149, 19.017], [-4.168, -5.812, 19.181], [-8.04, -3.462, 19.133]]}, "structure_relaxed_in_r2scan": {"lattice_angstrom": [[-7.841, 0.0, 0.0], [-3.921, -11.762, 0.0], [-0.099, 1.12, 36.605]], "species": ["Au", "Au", "Au", "Au", "Au", "Au", "Au", "Au", "Au", "Au", "Nb", "Nb", "Nb", "Nb", "Nb", "Si", "Au", "Au", "Au", "Au", "Au", "Au", "Au", "Au", "Au", "Si", "Si", "Si", "Si", "Si", "Ge", "Ge", "Ge", "Ge", "Ge", "Ge", "Si", "Si", "Si", "Si", "Si", "Si", "Ge", "Ge", "Ge", "Ge", "Ge", "Ge", "Si", "Si", "Si", "Si", "Si", "Si", "Ge", "Ge", "Ge", "Ge", "Ge", "Ge", "Si", "Si", "Si", "Si", "Si", "Si", "Ge", "Ge", "Ge", "Ge", "Ge", "Ge", "Si", "Si", "Si", "Si", "Si", "Si", "Ge", "Ge", "Ge", "Ge", "Ge", "Ge", "Si", "Si", "Si", "Si", "Si", "Si", "Ge", "Ge", "Ge", "Ge", "Ge", "Ge", "Si", "Si", "Si", "Si", "Si", "Si", "Ge", "Ge", "Ge", "Ge", "Ge", "Ge", "Si", "Si", "Si", "Si", "Si", "Si", "Ge", "Ge", "Ge", "Ge", "Ge", "Ge", "Si", "Si", "Au", "Au", "Au", "Si", "Au", "Au", "Au", "Au", "Au", "Au", "Au", "Au", "Si", "Si", "Nb", "Nb", "Nb", "Nb", "Nb", "Au", "Au", "Au", "Au", "Au", "Au", "Au", "Au", "Au", "Au", "Nb", "Nb", "Nb", "Nb", "Nb", "Au", "Au", "Au", "Au", "Au", "Au", "Au", "Au", "Au", "Au", "Nb", "Nb", "Nb", "Nb", "Nb"], "cartesian_positions_angstrom": [[-9.332, -6.915, -16.057], [-1.43, -2.248, -16.13], [-5.369, -9.304, -16.122], [-6.662, -11.665, -16.133], [-5.413, -4.615, -16.011], [-9.323, -11.644, -16.017], [-6.631, -2.239, -16.06], [-10.567, -9.285, -16.056], [-6.691, -6.97, -15.968], [-2.772, -4.556, -15.897], [-7.938, -9.388, -14.956], [-4.002, -2.2, -14.956], [-4.108, -11.641, -14.805], [-4.122, -6.893, -14.772], [-8.009, -4.569, -14.721], [-9.5, -6.396, -13.611], [-5.392, -9.114, -13.36], [-1.304, -2.298, -13.334], [-6.621, -11.686, -13.25], [-5.74, -5.056, -13.204], [-10.245, -8.703, -13.266], [-9.611, -11.395, -13.15], [-6.263, -2.305, -13.182], [-7.409, -7.314, -12.566], [-3.034, -4.473, -12.814], [-3.871, -2.101, -12.399], [-7.86, -9.685, -12.368], [-4.022, -11.744, -12.006], [-7.794, -3.878, -11.901], [-4.115, -7.968, -11.662], [-3.911, -5.79, -10.7], [-7.817, -5.866, -10.532], [-7.819, -1.878, -10.455], [-3.986, -9.942, -10.352], [-3.911, -1.293, -10.163], [-7.866, -10.486, -10.14], [-9.816, -5.897, -9.174], [-5.842, -5.81, -9.161], [-1.918, -1.913, -8.99], [-5.903, -1.892, -8.975], [-9.861, -9.878, -8.958], [-5.894, -9.872, -8.921], [-1.967, -3.954, -7.708], [-5.881, -7.787, -7.708], [-9.808, -7.823, -7.697], [-5.86, -3.918, -7.672], [-5.929, -0.006, -7.518], [-1.923, -0.025, -7.514], [-7.841, -7.826, -6.28], [-7.842, -3.924, -6.282], [-3.926, -7.838, -6.278], [-3.908, -3.92, -6.264], [-3.926, -0.008, -6.205], [-0.004, -0.003, -6.15], [-7.841, -5.881, -4.852], [-7.841, -1.96, -4.852], [-3.921, -5.881, -4.852], [-3.921, -1.96, -4.852], [-7.841, -9.802, -4.852], [-3.921, -9.802, -4.852], [-5.881, -9.802, -3.465], [-5.881, -5.881, -3.465], [-9.802, -9.802, -3.465], [-1.96, -5.881, -3.465], [-1.96, -1.96, -3.465], [-5.881, -1.96, -3.465], [-5.881, -7.841, -2.079], [-5.881, -3.921, -2.079], [-9.802, -7.841, -2.079], [-1.96, -3.921, -2.079], [-5.881, -11.762, -2.079], [-9.802, -11.762, -2.079], [-3.921, -11.762, -0.693], [-3.921, -7.841, -0.693], [-7.841, -11.762, -0.693], [-7.841, -7.841, -0.693], [-7.841, -3.921, -0.693], [-3.921, -3.921, -0.693], [-3.921, -9.802, 0.693], [-3.921, -5.881, 0.693], [-7.841, -9.802, 0.693], [-7.841, -5.881, 0.693], [-7.841, -1.96, 0.693], [-3.921, -1.96, 0.693], [-5.881, -1.96, 2.079], [-9.802, -9.802, 2.079], [-1.96, -1.96, 2.079], [-5.881, -9.802, 2.079], [-5.881, -5.881, 2.079], [-1.96, -5.881, 2.079], [-9.802, -11.762, 3.465], [-9.802, -7.841, 3.465], [-5.881, -11.762, 3.465], [-5.881, -7.841, 3.465], [-5.881, -3.921, 3.465], [-1.96, -3.921, 3.465], [-3.921, -3.921, 4.852], [-7.841, -11.762, 4.852], [-7.841, -3.921, 4.852], [-3.921, -11.762, 4.852], [-3.921, -7.841, 4.852], [-7.841, -7.841, 4.852], [-3.908, -1.975, 6.259], [-7.825, -9.784, 6.241], [-7.812, -1.979, 6.246], [-3.924, -9.792, 6.238], [-3.956, -5.879, 6.284], [-7.872, -5.878, 6.188], [-9.796, -9.776, 7.607], [-9.77, -5.853, 7.612], [-5.871, -9.779, 7.652], [-5.994, -5.881, 7.632], [-1.926, -2.017, 7.636], [-5.863, -1.988, 7.668], [-9.563, -11.732, 8.943], [-1.738, -0.031, 8.926], [-9.892, -7.803, 8.983], [-6.115, -7.819, 9.059], [-6.041, -3.953, 9.099], [-1.974, -3.951, 9.106], [-4.062, -7.102, 10.288], [-4.033, -4.654, 10.339], [-11.53, -11.532, 10.433], [-3.667, -0.163, 10.454], [-8.065, -7.923, 10.658], [-7.977, -4.021, 10.78], [-5.811, -3.012, 11.916], [-5.588, -8.429, 11.983], [-2.815, -8.151, 12.108], [-6.544, -5.774, 12.074], [-9.323, -5.719, 12.154], [-3.069, -3.386, 12.18], [-1.527, -1.074, 12.16], [-9.244, -10.504, 12.146], [-6.696, -10.59, 12.412], [-6.709, -0.84, 12.474], [-8.169, -3.437, 13.543], [-4.12, -5.833, 13.615], [-8.094, -8.172, 13.662], [-4.168, -1.116, 13.662], [-4.145, -10.51, 13.623], [-5.516, -3.462, 14.834], [-5.485, -8.15, 14.881], [-6.75, -5.811, 14.858], [-2.839, -8.15, 14.916], [-6.755, -10.519, 14.899], [-9.39, -5.804, 14.954], [-2.866, -3.478, 14.971], [-6.771, -1.099, 14.943], [-1.573, -1.133, 14.953], [-9.406, -10.498, 14.977], [-4.178, -1.129, 16.325], [-4.166, -10.515, 16.304], [-8.083, -8.18, 16.313], [-4.166, -5.826, 16.263], [-8.086, -3.472, 16.334], [-6.755, -10.532, 17.668], [-2.842, -8.17, 17.723], [-6.765, -5.82, 17.711], [-2.853, -3.474, 17.798], [-6.766, -1.125, 17.717], [-9.417, -10.528, 17.766], [-5.487, -8.166, 17.7], [-9.422, -5.814, 17.765], [-5.5, -3.48, 17.734], [-1.571, -1.128, 17.709], [-4.172, -1.123, 19.021], [-4.167, -10.518, 19.104], [-8.073, -8.171, 18.989], [-4.191, -5.83, 19.142], [-8.093, -3.488, 19.119]]}}, {"contact_face": "(11-20)", "contact_strains_percent": [3.0, 1.1], "area_angstrom2": 46.1, "formula": "Au24Ge24Nb13Si27", "electron_barrier_eV": 0.42, "hole_barrier_eV": 0.61, "interface_energy_J_per_m2": 0.87, "rough_electron_barriers_at_the_semiconductors_upper_and_lower_faces_from_the_field_in_its_middle_eV": [0.58, 0.27], "k_mesh": [6, 4, 1], "largest_force_eV_per_angstrom": 0.127, "relaxation_settled": true, "thickest_mixed_layer_angstrom": 0.2, "contact_atoms": 37, "contact_atoms_over_3.6_angstrom_from_the_semiconductors": 24, "structure_from_the_learned_potential": {"lattice_angstrom": [[3.921, 3.921, 0.0], [-7.841, 3.921, 0.0], [-3.191, -0.796, 37.67]], "species": ["Nb", "Nb", "Au", "Au", "Au", "Au", "Au", "Nb", "Nb", "Au", "Au", "Au", "Si", "Si", "Si", "Nb", "Ge", "Ge", "Ge", "Si", "Si", "Si", "Ge", "Ge", "Ge", "Si", "Si", "Si", "Ge", "Ge", "Ge", "Si", "Si", "Si", "Ge", "Ge", "Ge", "Si", "Si", "Si", "Ge", "Ge", "Ge", "Si", "Si", "Si", "Ge", "Ge", "Ge", "Si", "Si", "Si", "Ge", "Ge", "Ge", "Si", "Si", "Si", "Ge", "Ge", "Ge", "Si", "Si", "Si", "Au", "Au", "Nb", "Au", "Au", "Nb", "Au", "Au", "Nb", "Nb", "Au", "Au", "Nb", "Nb", "Au", "Au", "Au", "Au", "Nb", "Nb", "Au", "Au", "Au", "Au"], "cartesian_positions_angstrom": [[1.28, 4.682, -16.365], [-0.717, 2.735, -16.294], [-3.683, 7.628, -16.304], [-5.687, 5.708, -16.239], [-1.741, 5.639, -16.055], [-3.688, 3.699, -16.032], [-0.878, 0.913, -14.026], [-3.891, 5.862, -14.014], [-5.826, 3.888, -13.971], [0.129, 5.503, -13.937], [1.203, 2.776, -13.777], [-1.91, 3.568, -13.654], [-3.971, 3.914, -12.17], [-7.592, 3.936, -11.991], [-0.114, 3.872, -11.934], [-1.986, 5.846, -11.855], [-0.011, 1.923, -10.496], [-3.778, 1.965, -10.408], [-4.062, 5.896, -10.399], [-1.946, 5.881, -9.04], [1.878, 1.971, -9.024], [-1.887, 1.964, -9.013], [-5.876, 3.919, -7.647], [-1.958, 3.931, -7.638], [1.954, 3.924, -7.624], [-3.921, 3.922, -6.248], [0.007, -0.0, -6.247], [-0.008, 3.923, -6.238], [-3.921, 5.881, -4.852], [0.0, 1.96, -4.852], [-3.921, 1.96, -4.852], [-1.96, 1.96, -3.465], [-1.96, 5.881, -3.465], [1.96, 1.96, -3.465], [-1.96, 3.921, -2.079], [-5.881, 3.921, -2.079], [1.96, 3.921, -2.079], [0.0, 0.0, -0.693], [0.0, 3.921, -0.693], [-3.921, 3.921, -0.693], [0.0, 1.96, 0.693], [-3.921, 1.96, 0.693], [-3.921, 5.881, 0.693], [-1.96, 5.881, 2.079], [1.96, 1.96, 2.079], [-1.96, 1.96, 2.079], [-5.881, 3.921, 3.465], [1.96, 3.921, 3.465], [-1.96, 3.921, 3.465], [0.0, 3.921, 4.852], [-3.921, 3.921, 4.852], [0.0, 0.0, 4.852], [-3.92, 1.959, 6.278], [-3.919, 5.882, 6.227], [0.0, 1.957, 6.228], [-5.88, 5.876, 7.602], [-1.922, 1.969, 7.661], [-1.998, 5.864, 7.662], [-5.862, 3.936, 9.002], [1.938, 3.895, 8.998], [-1.961, 3.915, 9.099], [-3.924, 7.839, 10.345], [0.013, 4.431, 10.407], [-3.934, 3.396, 10.408], [-2.917, 6.701, 12.182], [-1.005, 1.121, 12.2], [-1.965, 3.916, 12.274], [-4.927, 4.853, 12.278], [0.992, 2.983, 12.295], [-0.002, 5.872, 12.504], [-1.98, 5.884, 14.587], [-1.948, 1.949, 14.606], [2.904, 2.91, 14.589], [-6.833, 4.901, 14.588], [-3.896, 3.905, 14.63], [-0.033, 3.928, 14.655], [-1.985, 3.931, 16.879], [-0.025, 5.894, 16.866], [-0.94, 0.926, 16.886], [1.02, 2.886, 16.895], [-2.95, 6.852, 16.902], [-4.917, 4.898, 16.904], [2.946, 2.91, 19.21], [0.988, 0.932, 19.219], [-3.941, 3.939, 19.22], [-1.989, 5.91, 19.236], [-2.001, 1.996, 19.108], [-0.049, 3.975, 19.098]]}, "structure_relaxed_in_r2scan": {"lattice_angstrom": [[3.921, 3.921, 0.0], [-7.841, 3.921, 0.0], [-3.2, -0.79, 37.674]], "species": ["Nb", "Nb", "Au", "Au", "Au", "Au", "Au", "Nb", "Nb", "Au", "Au", "Au", "Si", "Si", "Si", "Nb", "Ge", "Ge", "Ge", "Si", "Si", "Si", "Ge", "Ge", "Ge", "Si", "Si", "Si", "Ge", "Ge", "Ge", "Si", "Si", "Si", "Ge", "Ge", "Ge", "Si", "Si", "Si", "Ge", "Ge", "Ge", "Si", "Si", "Si", "Ge", "Ge", "Ge", "Si", "Si", "Si", "Ge", "Ge", "Ge", "Si", "Si", "Si", "Ge", "Ge", "Ge", "Si", "Si", "Si", "Au", "Au", "Nb", "Au", "Au", "Nb", "Au", "Au", "Nb", "Nb", "Au", "Au", "Nb", "Nb", "Au", "Au", "Au", "Au", "Nb", "Nb", "Au", "Au", "Au", "Au"], "cartesian_positions_angstrom": [[1.313, 4.68, -16.344], [-0.682, 2.751, -16.251], [-3.691, 7.652, -16.29], [-5.649, 5.678, -16.236], [-1.774, 5.669, -16.158], [-3.652, 3.657, -15.994], [-0.843, 0.874, -13.978], [-3.87, 5.828, -14.029], [-5.825, 3.819, -13.918], [-0.047, 5.333, -14.036], [1.218, 2.758, -13.819], [-2.088, 3.412, -13.552], [-4.03, 3.988, -12.034], [-7.559, 3.954, -11.93], [-0.172, 3.803, -12.015], [-1.926, 5.823, -11.832], [0.019, 1.944, -10.484], [-3.809, 2.007, -10.362], [-4.041, 5.933, -10.373], [-1.971, 5.896, -9.01], [1.885, 1.985, -8.992], [-1.869, 1.954, -9.004], [-5.878, 3.928, -7.632], [-1.955, 3.932, -7.637], [1.96, 3.932, -7.604], [-3.917, 3.92, -6.244], [0.009, 0.003, -6.233], [-0.007, 3.922, -6.231], [-3.921, 5.881, -4.852], [0.0, 1.96, -4.852], [-3.921, 1.96, -4.852], [-1.96, 1.96, -3.465], [-1.96, 5.881, -3.465], [1.96, 1.96, -3.465], [-1.96, 3.921, -2.079], [-5.881, 3.921, -2.079], [1.96, 3.921, -2.079], [0.0, 0.0, -0.693], [0.0, 3.921, -0.693], [-3.921, 3.921, -0.693], [0.0, 1.96, 0.693], [-3.921, 1.96, 0.693], [-3.921, 5.881, 0.693], [-1.96, 5.881, 2.079], [1.96, 1.96, 2.079], [-1.96, 1.96, 2.079], [-5.881, 3.921, 3.465], [1.96, 3.921, 3.465], [-1.96, 3.921, 3.465], [0.0, 3.921, 4.852], [-3.921, 3.921, 4.852], [0.0, 0.0, 4.852], [-3.922, 1.96, 6.275], [-3.912, 5.881, 6.218], [-0.008, 1.959, 6.218], [-5.881, 5.88, 7.566], [-1.925, 1.974, 7.647], [-1.997, 5.866, 7.649], [-5.864, 3.948, 8.974], [1.94, 3.893, 8.971], [-1.96, 3.919, 9.106], [-3.924, 7.847, 10.32], [0.043, 4.393, 10.394], [-3.963, 3.441, 10.392], [-2.934, 6.738, 12.194], [-1.0, 1.091, 12.209], [-1.965, 3.919, 12.326], [-4.915, 4.875, 12.268], [0.971, 2.965, 12.29], [-0.005, 5.877, 12.441], [-1.978, 5.904, 14.581], [-1.96, 1.942, 14.595], [2.922, 2.926, 14.564], [-6.852, 4.895, 14.565], [-3.883, 3.913, 14.618], [-0.056, 3.934, 14.642], [-1.98, 3.93, 16.886], [-0.016, 5.895, 16.881], [-0.947, 0.932, 16.878], [1.016, 2.893, 16.879], [-2.964, 6.845, 16.903], [-4.934, 4.891, 16.888], [2.94, 2.918, 19.205], [0.974, 0.942, 19.216], [-3.914, 3.93, 19.19], [-1.978, 5.916, 19.245], [-1.977, 1.987, 19.124], [-0.034, 3.979, 19.099]]}}, {"contact_face": "(10-10)", "contact_strains_percent": [1.1, -0.9], "area_angstrom2": 76.9, "formula": "Au43Ge45Nb18Si51", "electron_barrier_eV": 0.66, "hole_barrier_eV": 0.37, "interface_energy_J_per_m2": 1.05, "k_mesh": [6, 2, 1], "largest_force_eV_per_angstrom": 0.089, "relaxation_settled": true, "thickest_mixed_layer_angstrom": 0.2, "contact_atoms": 61, "contact_atoms_over_3.6_angstrom_from_the_semiconductors": 40, "structure_from_the_learned_potential": {"lattice_angstrom": [[3.921, 3.921, 0.0], [-11.762, 7.841, 0.0], [5.186, -1.263, 40.71]], "species": ["Nb", "Nb", "Nb", "Nb", "Nb", "Nb", "Au", "Au", "Au", "Au", "Au", "Au", "Au", "Au", "Au", "Au", "Si", "Si", "Si", "Si", "Si", "Ge", "Ge", "Ge", "Ge", "Ge", "Si", "Si", "Si", "Si", "Si", "Ge", "Ge", "Ge", "Ge", "Ge", "Si", "Si", "Si", "Si", "Si", "Ge", "Ge", "Ge", "Ge", "Ge", "Si", "Si", "Si", "Si", "Si", "Ge", "Ge", "Ge", "Ge", "Ge", "Si", "Si", "Si", "Si", "Si", "Ge", "Ge", "Ge", "Ge", "Ge", "Si", "Si", "Si", "Si", "Si", "Ge", "Ge", "Ge", "Ge", "Ge", "Si", "Si", "Si", "Si", "Si", "Ge", "Ge", "Ge", "Ge", "Ge", "Si", "Si", "Si", "Si", "Si", "Ge", "Ge", "Ge", "Ge", "Ge", "Si", "Si", "Si", "Si", "Si", "Ge", "Ge", "Ge", "Ge", "Ge", "Si", "Si", "Si", "Si", "Si", "Au", "Au", "Si", "Au", "Au", "Au", "Au", "Au", "Au", "Au", "Nb", "Nb", "Nb", "Nb", "Nb", "Nb", "Au", "Au", "Au", "Au", "Au", "Au", "Au", "Au", "Au", "Au", "Au", "Au", "Nb", "Nb", "Nb", "Nb", "Nb", "Nb", "Au", "Au", "Au", "Au", "Au", "Au", "Au", "Au", "Au", "Au", "Au", "Au"], "cartesian_positions_angstrom": [[-6.138, 6.079, -15.798], [-9.467, 9.506, -15.824], [-2.868, 2.876, -15.786], [-0.962, 4.785, -15.787], [-4.194, 8.032, -15.753], [-7.494, 11.48, -15.777], [-0.176, 2.137, -14.321], [-3.695, 5.646, -14.268], [-8.34, 6.235, -14.039], [-7.308, 9.396, -14.029], [2.13, 3.649, -13.497], [-0.11, 5.907, -13.444], [-6.069, 4.236, -13.404], [-5.771, 7.284, -13.165], [-9.883, 8.355, -13.185], [-1.964, 3.836, -13.093], [0.196, 3.828, -11.907], [-4.084, 4.04, -11.861], [-7.829, 7.841, -11.857], [3.87, 3.926, -11.859], [-3.892, 7.844, -11.796], [0.008, 5.879, -10.494], [-7.838, 9.808, -10.437], [0.002, 1.94, -10.422], [-7.849, 5.894, -10.409], [-3.923, 5.912, -10.368], [-1.97, 1.989, -9.065], [-1.929, 5.858, -9.051], [-9.795, 9.795, -9.035], [-5.89, 9.814, -9.026], [-5.896, 5.895, -9.006], [1.955, 3.936, -7.663], [-1.952, 7.828, -7.648], [-1.956, 3.92, -7.634], [-9.802, 7.848, -7.625], [-5.885, 7.855, -7.621], [-0.011, 0.005, -6.25], [-3.913, 7.839, -6.247], [-7.844, 7.843, -6.235], [0.006, 3.92, -6.248], [-3.92, 3.922, -6.245], [0.0, 1.96, -4.852], [-7.841, 5.881, -4.852], [-7.841, 9.802, -4.852], [0.0, 5.881, -4.852], [-3.921, 5.881, -4.852], [-5.881, 9.802, -3.465], [-1.96, 5.881, -3.465], [-5.881, 5.881, -3.465], [1.96, 1.96, -3.465], [-1.96, 1.96, -3.465], [-9.802, 7.841, -2.079], [-5.881, 3.921, -2.079], [-5.881, 7.841, -2.079], [1.96, 3.921, -2.079], [-1.96, 3.921, -2.079], [-3.921, 7.841, -0.693], [0.0, 3.921, -0.693], [-3.921, 3.921, -0.693], [-7.841, 7.841, -0.693], [0.0, 0.0, -0.693], [-7.841, 5.881, 0.693], [0.0, 5.881, 0.693], [-3.921, 5.881, 0.693], [-7.841, 9.802, 0.693], [0.0, 1.96, 0.693], [-1.96, 5.881, 2.079], [1.96, 1.96, 2.079], [-1.96, 1.96, 2.079], [-5.881, 5.881, 2.079], [-5.881, 9.802, 2.079], [-5.881, 3.921, 3.465], [1.96, 3.921, 3.465], [-1.96, 3.921, 3.465], [-5.881, 7.841, 3.465], [-9.802, 7.841, 3.465], [0.0, 3.921, 4.852], [-7.841, 7.841, 4.852], [0.0, 0.0, 4.852], [-3.921, 3.921, 4.852], [-3.921, 7.841, 4.852], [-0.001, 5.88, 6.245], [-7.844, 9.803, 6.243], [0.002, 1.96, 6.242], [-3.924, 5.879, 6.242], [-7.837, 5.877, 6.243], [-5.881, 9.798, 7.627], [-5.879, 5.869, 7.642], [-1.966, 5.875, 7.635], [-1.958, 1.958, 7.633], [1.957, 1.964, 7.64], [-9.797, 7.834, 9.02], [-5.886, 7.838, 9.02], [-1.962, 3.915, 9.028], [1.956, 3.928, 9.037], [-1.958, 7.823, 9.039], [-7.833, 11.754, 10.416], [-3.932, 7.833, 10.42], [-7.842, 7.833, 10.423], [-3.913, 3.887, 10.437], [-0.012, 3.945, 10.435], [0.048, 1.97, 11.774], [-3.965, 5.855, 11.782], [-7.837, 9.794, 11.812], [-7.836, 5.87, 11.816], [-0.001, 5.874, 11.875], [1.971, 2.027, 13.23], [-5.888, 5.799, 13.24], [-5.877, 9.793, 13.233], [-1.832, 1.865, 13.277], [-2.088, 5.974, 13.287], [-10.385, 7.946, 14.511], [-5.302, 7.721, 14.531], [-1.971, 3.909, 14.64], [-0.002, 5.84, 14.773], [2.244, 3.799, 14.833], [-2.252, 7.95, 14.842], [-7.427, 9.257, 15.382], [-8.277, 6.408, 15.414], [-3.704, 5.553, 15.616], [-0.224, 2.27, 15.607], [-6.13, 6.16, 17.092], [-2.933, 2.976, 17.118], [-9.56, 9.487, 17.071], [-1.016, 4.852, 17.123], [-7.59, 11.469, 17.134], [-4.167, 8.112, 17.156], [-0.357, 2.285, 18.358], [-3.569, 5.531, 18.374], [-6.857, 8.808, 18.148], [1.596, 4.254, 18.091], [-1.607, 7.489, 18.128], [-8.817, 6.845, 18.176], [-10.446, 8.446, 19.686], [-1.964, 3.905, 19.782], [-5.249, 7.214, 19.678], [-8.532, 10.442, 19.601], [-0.001, 5.864, 19.669], [-7.157, 5.21, 19.674], [-7.844, 7.827, 20.985], [0.642, 3.249, 21.018], [-2.618, 6.519, 21.047], [-5.884, 9.787, 20.979], [-1.319, 1.286, 21.013], [-4.576, 4.559, 21.043], [-10.464, 8.481, 22.376], [-1.962, 3.87, 22.445], [-5.174, 7.158, 22.354], [-8.506, 10.443, 22.266], [-0.038, 5.875, 22.363], [-7.176, 5.247, 22.373], [-8.83, 6.872, 23.91], [-0.316, 2.231, 23.959], [-3.597, 5.55, 23.898], [-6.872, 8.828, 23.641], [1.643, 4.197, 23.702], [-1.634, 7.504, 23.896]]}, "structure_relaxed_in_r2scan": {"lattice_angstrom": [[3.921, 3.921, 0.0], [-11.762, 7.841, 0.0], [5.223, -1.291, 40.588]], "species": ["Nb", "Nb", "Nb", "Nb", "Nb", "Nb", "Au", "Au", "Au", "Au", "Au", "Au", "Au", "Au", "Au", "Au", "Si", "Si", "Si", "Si", "Si", "Ge", "Ge", "Ge", "Ge", "Ge", "Si", "Si", "Si", "Si", "Si", "Ge", "Ge", "Ge", "Ge", "Ge", "Si", "Si", "Si", "Si", "Si", "Ge", "Ge", "Ge", "Ge", "Ge", "Si", "Si", "Si", "Si", "Si", "Ge", "Ge", "Ge", "Ge", "Ge", "Si", "Si", "Si", "Si", "Si", "Ge", "Ge", "Ge", "Ge", "Ge", "Si", "Si", "Si", "Si", "Si", "Ge", "Ge", "Ge", "Ge", "Ge", "Si", "Si", "Si", "Si", "Si", "Ge", "Ge", "Ge", "Ge", "Ge", "Si", "Si", "Si", "Si", "Si", "Ge", "Ge", "Ge", "Ge", "Ge", "Si", "Si", "Si", "Si", "Si", "Ge", "Ge", "Ge", "Ge", "Ge", "Si", "Si", "Si", "Si", "Si", "Au", "Au", "Si", "Au", "Au", "Au", "Au", "Au", "Au", "Au", "Nb", "Nb", "Nb", "Nb", "Nb", "Nb", "Au", "Au", "Au", "Au", "Au", "Au", "Au", "Au", "Au", "Au", "Au", "Au", "Nb", "Nb", "Nb", "Nb", "Nb", "Nb", "Au", "Au", "Au", "Au", "Au", "Au", "Au", "Au", "Au", "Au", "Au", "Au"], "cartesian_positions_angstrom": [[-6.201, 6.121, -15.722], [-9.462, 9.516, -15.739], [-2.868, 2.958, -15.69], [-1.031, 4.801, -15.691], [-4.273, 8.09, -15.61], [-7.478, 11.458, -15.624], [-0.201, 2.149, -14.25], [-3.7, 5.645, -14.24], [-8.474, 6.455, -14.095], [-7.193, 9.159, -14.116], [2.056, 3.756, -13.483], [-0.022, 5.87, -13.343], [-5.971, 4.073, -13.458], [-5.78, 7.084, -13.028], [-9.875, 8.562, -13.045], [-1.958, 3.885, -13.046], [0.128, 3.806, -11.805], [-4.03, 4.025, -11.794], [-7.83, 7.836, -11.853], [3.834, 3.946, -11.873], [-3.822, 7.808, -11.849], [0.006, 5.873, -10.433], [-7.84, 9.814, -10.467], [0.004, 1.911, -10.364], [-7.835, 5.865, -10.456], [-3.918, 5.918, -10.352], [-1.964, 1.98, -9.014], [-1.945, 5.858, -9.012], [-9.776, 9.782, -9.022], [-5.88, 9.803, -9.053], [-5.901, 5.897, -9.012], [1.957, 3.916, -7.647], [-1.952, 7.842, -7.642], [-1.956, 3.918, -7.606], [-9.788, 7.829, -7.633], [-5.891, 7.855, -7.631], [0.001, 0.0, -6.251], [-3.919, 7.841, -6.25], [-7.84, 7.841, -6.234], [0.01, 3.918, -6.237], [-3.924, 3.922, -6.236], [0.0, 1.96, -4.852], [-7.841, 5.881, -4.852], [-7.841, 9.802, -4.852], [0.0, 5.881, -4.852], [-3.921, 5.881, -4.852], [-5.881, 9.802, -3.465], [-1.96, 5.881, -3.465], [-5.881, 5.881, -3.465], [1.96, 1.96, -3.465], [-1.96, 1.96, -3.465], [-9.802, 7.841, -2.079], [-5.881, 3.921, -2.079], [-5.881, 7.841, -2.079], [1.96, 3.921, -2.079], [-1.96, 3.921, -2.079], [-3.921, 7.841, -0.693], [0.0, 3.921, -0.693], [-3.921, 3.921, -0.693], [-7.841, 7.841, -0.693], [0.0, 0.0, -0.693], [-7.841, 5.881, 0.693], [0.0, 5.881, 0.693], [-3.921, 5.881, 0.693], [-7.841, 9.802, 0.693], [0.0, 1.96, 0.693], [-1.96, 5.881, 2.079], [1.96, 1.96, 2.079], [-1.96, 1.96, 2.079], [-5.881, 5.881, 2.079], [-5.881, 9.802, 2.079], [-5.881, 3.921, 3.465], [1.96, 3.921, 3.465], [-1.96, 3.921, 3.465], [-5.881, 7.841, 3.465], [-9.802, 7.841, 3.465], [0.0, 3.921, 4.852], [-7.841, 7.841, 4.852], [0.0, 0.0, 4.852], [-3.921, 3.921, 4.852], [-3.921, 7.841, 4.852], [0.0, 5.881, 6.245], [-7.842, 9.804, 6.247], [0.009, 1.959, 6.242], [-3.929, 5.882, 6.242], [-7.838, 5.878, 6.247], [-5.879, 9.801, 7.634], [-5.881, 5.88, 7.648], [-1.969, 5.886, 7.627], [-1.952, 1.956, 7.627], [1.963, 1.961, 7.646], [-9.788, 7.834, 9.035], [-5.888, 7.848, 9.036], [-1.961, 3.921, 9.006], [1.967, 3.931, 9.035], [-1.965, 7.83, 9.037], [-7.828, 11.752, 10.421], [-3.93, 7.852, 10.427], [-7.838, 7.841, 10.453], [-3.908, 3.899, 10.412], [-0.012, 3.941, 10.409], [0.048, 1.983, 11.763], [-3.967, 5.858, 11.767], [-7.842, 9.81, 11.858], [-7.83, 5.876, 11.864], [0.001, 5.878, 11.848], [1.949, 2.079, 13.252], [-5.862, 5.764, 13.267], [-5.876, 9.803, 13.268], [-1.816, 1.86, 13.266], [-2.099, 5.976, 13.263], [-10.557, 7.961, 14.401], [-5.118, 7.725, 14.416], [-1.963, 3.916, 14.604], [-0.0, 5.865, 14.674], [2.134, 3.822, 14.897], [-2.132, 7.927, 14.889], [-7.202, 9.124, 15.48], [-8.516, 6.534, 15.516], [-3.674, 5.589, 15.584], [-0.247, 2.246, 15.579], [-6.168, 6.193, 16.956], [-2.911, 2.989, 17.046], [-9.518, 9.448, 16.947], [-1.023, 4.846, 17.048], [-7.582, 11.416, 17.082], [-4.152, 8.164, 17.098], [-0.358, 2.274, 18.296], [-3.56, 5.539, 18.306], [-6.857, 8.813, 18.214], [1.592, 4.242, 18.014], [-1.593, 7.501, 18.065], [-8.812, 6.844, 18.244], [-10.478, 8.453, 19.653], [-1.96, 3.904, 19.71], [-5.213, 7.199, 19.63], [-8.572, 10.455, 19.56], [0.006, 5.859, 19.606], [-7.121, 5.198, 19.633], [-7.838, 7.834, 20.96], [0.645, 3.243, 20.984], [-2.607, 6.524, 20.997], [-5.883, 9.788, 20.96], [-1.316, 1.281, 20.967], [-4.568, 4.559, 20.996], [-10.459, 8.48, 22.352], [-1.942, 3.837, 22.378], [-5.197, 7.181, 22.301], [-8.497, 10.438, 22.224], [-0.026, 5.852, 22.292], [-7.201, 5.276, 22.324], [-8.82, 6.876, 23.905], [-0.318, 2.236, 23.938], [-3.585, 5.545, 23.74], [-6.864, 8.832, 23.624], [1.638, 4.206, 23.637], [-1.633, 7.508, 23.724]]}}, {"contact_face": "(10-10)", "contact_strains_percent": [2.7, -2.4], "area_angstrom2": 76.9, "formula": "Au46Ge50Nb18Si50", "electron_barrier_eV": 0.78, "hole_barrier_eV": 0.26, "interface_energy_J_per_m2": 0.98, "rough_electron_barriers_at_the_semiconductors_upper_and_lower_faces_from_the_field_in_its_middle_eV": [0.86, 0.7], "k_mesh": [6, 2, 1], "largest_force_eV_per_angstrom": 0.088, "relaxation_settled": true, "thickest_mixed_layer_angstrom": 2.6, "contact_atoms": 64, "contact_atoms_over_3.6_angstrom_from_the_semiconductors": 38, "structure_from_the_learned_potential": {"lattice_angstrom": [[3.921, 3.921, 0.0], [-11.762, 7.841, 0.0], [-2.346, -0.895, 42.539]], "species": ["Nb", "Nb", "Nb", "Nb", "Nb", "Nb", "Au", "Au", "Au", "Au", "Au", "Au", "Au", "Au", "Au", "Au", "Au", "Au", "Ge", "Ge", "Ge", "Ge", "Si", "Si", "Si", "Si", "Si", "Ge", "Ge", "Ge", "Ge", "Ge", "Si", "Si", "Si", "Si", "Si", "Ge", "Ge", "Ge", "Ge", "Ge", "Si", "Si", "Si", "Si", "Si", "Ge", "Ge", "Ge", "Ge", "Ge", "Si", "Si", "Si", "Si", "Si", "Ge", "Ge", "Ge", "Ge", "Ge", "Si", "Si", "Si", "Si", "Si", "Ge", "Ge", "Ge", "Ge", "Ge", "Si", "Si", "Si", "Si", "Si", "Ge", "Ge", "Ge", "Ge", "Ge", "Si", "Si", "Si", "Si", "Si", "Ge", "Ge", "Ge", "Ge", "Ge", "Si", "Si", "Si", "Si", "Si", "Ge", "Ge", "Ge", "Ge", "Ge", "Si", "Si", "Si", "Si", "Si", "Ge", "Ge", "Ge", "Ge", "Ge", "Si", "Si", "Si", "Au", "Si", "Au", "Au", "Au", "Au", "Ge", "Au", "Au", "Au", "Au", "Au", "Si", "Nb", "Nb", "Nb", "Nb", "Nb", "Nb", "Au", "Au", "Au", "Au", "Au", "Au", "Au", "Au", "Au", "Au", "Au", "Au", "Nb", "Nb", "Nb", "Nb", "Nb", "Nb", "Au", "Au", "Au", "Au", "Au", "Au", "Au", "Au", "Au", "Au", "Au", "Au"], "cartesian_positions_angstrom": [[0.968, 5.159, -17.435], [-0.357, 0.536, -17.338], [-1.667, 5.81, -17.367], [-6.908, 7.066, -17.313], [-4.283, 6.388, -17.317], [-9.52, 7.76, -17.264], [-6.28, 4.369, -16.054], [-7.648, 9.8, -16.048], [1.43, 2.73, -15.932], [-3.544, 3.778, -16.0], [-5.044, 8.923, -15.914], [-1.362, 2.223, -15.267], [-0.163, 4.974, -14.965], [-8.282, 7.481, -14.787], [-5.592, 6.532, -14.618], [-11.125, 8.21, -14.592], [-2.718, 6.017, -14.564], [1.969, 3.975, -13.364], [-2.028, 3.83, -13.302], [-5.935, 4.246, -13.296], [-5.861, 8.304, -12.882], [-9.762, 6.9, -12.842], [0.015, 3.943, -11.983], [-3.97, 3.95, -11.916], [3.849, 3.864, -11.906], [-3.828, 7.925, -11.718], [-7.855, 7.796, -11.656], [0.015, 1.965, -10.547], [-0.018, 5.878, -10.517], [-3.888, 5.878, -10.448], [-7.952, 9.822, -10.374], [-7.76, 5.878, -10.241], [-1.958, 1.963, -9.131], [-1.932, 5.871, -9.059], [-5.918, 9.811, -9.013], [1.874, 1.975, -9.011], [-5.785, 5.892, -8.947], [-1.949, 3.901, -7.679], [1.934, 3.955, -7.662], [-9.835, 7.851, -7.624], [-1.925, 7.815, -7.624], [-5.867, 7.866, -7.597], [-0.032, 0.002, -6.244], [-3.896, 7.848, -6.234], [-7.855, 7.842, -6.243], [-0.01, 3.926, -6.253], [-3.892, 3.911, -6.246], [0.0, 1.96, -4.852], [-7.841, 5.881, -4.852], [-7.841, 9.802, -4.852], [0.0, 5.881, -4.852], [-3.921, 5.881, -4.852], [-5.881, 9.802, -3.465], [-1.96, 5.881, -3.465], [-5.881, 5.881, -3.465], [1.96, 1.96, -3.465], [-1.96, 1.96, -3.465], [-9.802, 7.841, -2.079], [-5.881, 3.921, -2.079], [-5.881, 7.841, -2.079], [1.96, 3.921, -2.079], [-1.96, 3.921, -2.079], [-3.921, 7.841, -0.693], [0.0, 3.921, -0.693], [-3.921, 3.921, -0.693], [-7.841, 7.841, -0.693], [0.0, 0.0, -0.693], [-7.841, 5.881, 0.693], [0.0, 5.881, 0.693], [-3.921, 5.881, 0.693], [-7.841, 9.802, 0.693], [0.0, 1.96, 0.693], [-1.96, 5.881, 2.079], [1.96, 1.96, 2.079], [-1.96, 1.96, 2.079], [-5.881, 5.881, 2.079], [-5.881, 9.802, 2.079], [-5.881, 3.921, 3.465], [1.96, 3.921, 3.465], [-1.96, 3.921, 3.465], [-5.881, 7.841, 3.465], [-9.802, 7.841, 3.465], [0.0, 3.921, 4.852], [-7.841, 7.841, 4.852], [0.0, 0.0, 4.852], [-3.921, 3.921, 4.852], [-3.921, 7.841, 4.852], [0.022, 5.876, 6.244], [-7.866, 9.797, 6.248], [-0.007, 1.957, 6.247], [-3.901, 5.888, 6.231], [-7.851, 5.882, 6.249], [-5.862, 5.912, 7.606], [-1.937, 5.875, 7.623], [-5.909, 9.795, 7.636], [-9.828, 9.781, 7.658], [-1.953, 1.941, 7.664], [-5.814, 3.947, 8.964], [-5.898, 7.843, 9.033], [-1.94, 3.922, 9.035], [-9.858, 7.813, 9.051], [1.947, 3.889, 9.067], [-3.85, 7.902, 10.315], [-7.891, 7.81, 10.428], [-3.896, 3.938, 10.426], [-0.014, 3.917, 10.474], [-7.881, 11.692, 10.502], [-3.809, 5.986, 11.696], [-7.831, 5.848, 11.815], [-0.08, 1.928, 11.846], [0.026, 5.912, 11.853], [-7.882, 9.699, 11.906], [-5.757, 6.468, 13.005], [-9.896, 9.519, 13.209], [-1.942, 5.966, 13.206], [-5.912, 8.923, 13.258], [-1.992, 1.937, 13.33], [2.023, 3.712, 14.539], [-2.253, 4.025, 14.551], [-10.348, 7.427, 14.612], [-7.678, 6.014, 14.684], [-5.123, 4.886, 14.73], [-2.129, 6.616, 15.606], [-7.394, 8.621, 15.694], [-4.806, 7.497, 15.705], [-0.481, 1.869, 15.831], [0.556, 5.821, 15.876], [-9.758, 9.362, 15.9], [-4.01, 4.813, 17.15], [-9.211, 6.23, 17.132], [-7.895, 10.896, 17.232], [-6.646, 5.468, 17.201], [-1.374, 4.198, 17.337], [1.222, 3.604, 17.403], [0.553, 6.219, 18.585], [-0.741, 1.628, 18.61], [-2.072, 6.826, 18.381], [-4.681, 7.468, 18.441], [-7.264, 8.147, 18.444], [-9.87, 8.799, 18.439], [-2.69, 4.605, 19.875], [-0.081, 3.922, 19.94], [-5.321, 5.17, 19.808], [-7.925, 5.85, 19.805], [-6.605, 10.443, 19.821], [2.535, 3.21, 19.902], [-3.372, 7.171, 21.158], [-0.753, 6.528, 21.195], [-5.967, 7.816, 21.152], [-8.561, 8.474, 21.183], [0.585, 1.293, 21.217], [-2.046, 1.944, 21.229], [-2.732, 4.47, 22.572], [-0.055, 4.004, 22.612], [-5.328, 5.203, 22.519], [-7.931, 5.884, 22.525], [-6.634, 10.398, 22.539], [2.539, 3.276, 22.593], [-2.042, 6.823, 23.815], [0.576, 6.212, 24.206], [-4.661, 7.499, 23.806], [-7.278, 8.142, 23.903], [-9.885, 8.778, 23.8], [-0.727, 1.653, 23.885]]}, "structure_relaxed_in_r2scan": {"lattice_angstrom": [[3.921, 3.921, 0.0], [-11.762, 7.841, 0.0], [-2.326, -0.832, 42.467]], "species": ["Nb", "Nb", "Nb", "Nb", "Nb", "Nb", "Au", "Au", "Au", "Au", "Au", "Au", "Au", "Au", "Au", "Au", "Au", "Au", "Ge", "Ge", "Ge", "Ge", "Si", "Si", "Si", "Si", "Si", "Ge", "Ge", "Ge", "Ge", "Ge", "Si", "Si", "Si", "Si", "Si", "Ge", "Ge", "Ge", "Ge", "Ge", "Si", "Si", "Si", "Si", "Si", "Ge", "Ge", "Ge", "Ge", "Ge", "Si", "Si", "Si", "Si", "Si", "Ge", "Ge", "Ge", "Ge", "Ge", "Si", "Si", "Si", "Si", "Si", "Ge", "Ge", "Ge", "Ge", "Ge", "Si", "Si", "Si", "Si", "Si", "Ge", "Ge", "Ge", "Ge", "Ge", "Si", "Si", "Si", "Si", "Si", "Ge", "Ge", "Ge", "Ge", "Ge", "Si", "Si", "Si", "Si", "Si", "Ge", "Ge", "Ge", "Ge", "Ge", "Si", "Si", "Si", "Si", "Si", "Ge", "Ge", "Ge", "Ge", "Ge", "Si", "Si", "Si", "Au", "Si", "Au", "Au", "Au", "Au", "Ge", "Au", "Au", "Au", "Au", "Au", "Si", "Nb", "Nb", "Nb", "Nb", "Nb", "Nb", "Au", "Au", "Au", "Au", "Au", "Au", "Au", "Au", "Au", "Au", "Au", "Au", "Nb", "Nb", "Nb", "Nb", "Nb", "Nb", "Au", "Au", "Au", "Au", "Au", "Au", "Au", "Au", "Au", "Au", "Au", "Au"], "cartesian_positions_angstrom": [[0.957, 5.105, -17.359], [-0.352, 0.508, -17.245], [-1.689, 5.74, -17.29], [-6.896, 7.037, -17.227], [-4.279, 6.362, -17.255], [-9.525, 7.738, -17.129], [-6.239, 4.352, -15.984], [-7.65, 9.759, -15.986], [1.427, 2.671, -15.82], [-3.505, 3.738, -15.953], [-4.998, 8.97, -15.84], [-1.336, 2.254, -15.186], [-0.113, 5.006, -14.869], [-8.224, 7.506, -14.629], [-5.566, 6.544, -14.601], [-11.172, 8.16, -14.535], [-2.71, 5.982, -14.561], [1.955, 4.016, -13.309], [-2.037, 3.896, -13.245], [-5.935, 4.201, -13.28], [-5.83, 8.285, -12.852], [-9.794, 6.841, -12.812], [0.006, 3.949, -11.951], [-3.99, 3.927, -11.881], [3.855, 3.898, -11.888], [-3.81, 7.906, -11.689], [-7.851, 7.789, -11.691], [0.017, 1.975, -10.523], [-0.028, 5.874, -10.487], [-3.896, 5.863, -10.432], [-7.955, 9.82, -10.401], [-7.766, 5.878, -10.248], [-1.962, 1.967, -9.11], [-1.943, 5.868, -9.037], [-5.924, 9.803, -9.027], [1.884, 1.982, -9.002], [-5.795, 5.896, -8.942], [-1.952, 3.903, -7.662], [1.942, 3.956, -7.653], [-9.834, 7.845, -7.634], [-1.937, 7.821, -7.621], [-5.871, 7.868, -7.598], [-0.024, 0.003, -6.243], [-3.902, 7.85, -6.232], [-7.856, 7.841, -6.245], [-0.006, 3.926, -6.249], [-3.9, 3.911, -6.242], [0.0, 1.96, -4.852], [-7.841, 5.881, -4.852], [-7.841, 9.802, -4.852], [0.0, 5.881, -4.852], [-3.921, 5.881, -4.852], [-5.881, 9.802, -3.465], [-1.96, 5.881, -3.465], [-5.881, 5.881, -3.465], [1.96, 1.96, -3.465], [-1.96, 1.96, -3.465], [-9.802, 7.841, -2.079], [-5.881, 3.921, -2.079], [-5.881, 7.841, -2.079], [1.96, 3.921, -2.079], [-1.96, 3.921, -2.079], [-3.921, 7.841, -0.693], [0.0, 3.921, -0.693], [-3.921, 3.921, -0.693], [-7.841, 7.841, -0.693], [0.0, 0.0, -0.693], [-7.841, 5.881, 0.693], [0.0, 5.881, 0.693], [-3.921, 5.881, 0.693], [-7.841, 9.802, 0.693], [0.0, 1.96, 0.693], [-1.96, 5.881, 2.079], [1.96, 1.96, 2.079], [-1.96, 1.96, 2.079], [-5.881, 5.881, 2.079], [-5.881, 9.802, 2.079], [-5.881, 3.921, 3.465], [1.96, 3.921, 3.465], [-1.96, 3.921, 3.465], [-5.881, 7.841, 3.465], [-9.802, 7.841, 3.465], [0.0, 3.921, 4.852], [-7.841, 7.841, 4.852], [0.0, 0.0, 4.852], [-3.921, 3.921, 4.852], [-3.921, 7.841, 4.852], [0.01, 5.875, 6.236], [-7.866, 9.796, 6.245], [-0.016, 1.954, 6.241], [-3.912, 5.885, 6.23], [-7.854, 5.88, 6.247], [-5.87, 5.902, 7.609], [-1.948, 5.868, 7.614], [-5.91, 9.784, 7.632], [-9.834, 9.77, 7.641], [-1.966, 1.934, 7.647], [-5.838, 3.934, 8.957], [-5.906, 7.833, 9.037], [-1.956, 3.913, 9.013], [-9.856, 7.806, 9.037], [1.93, 3.878, 9.04], [-3.862, 7.875, 10.323], [-7.9, 7.804, 10.428], [-3.912, 3.924, 10.396], [-0.031, 3.9, 10.441], [-7.897, 11.679, 10.458], [-3.852, 5.947, 11.69], [-7.856, 5.831, 11.813], [-0.1, 1.899, 11.801], [-0.01, 5.9, 11.81], [-7.909, 9.707, 11.879], [-5.786, 6.496, 12.987], [-9.928, 9.592, 13.161], [-1.97, 5.855, 13.153], [-5.943, 8.942, 13.241], [-2.02, 1.941, 13.246], [1.873, 3.768, 14.526], [-2.109, 3.971, 14.541], [-10.298, 7.436, 14.556], [-7.703, 6.013, 14.684], [-5.214, 5.005, 14.812], [-2.071, 6.61, 15.546], [-7.355, 8.652, 15.664], [-4.758, 7.525, 15.742], [-0.506, 1.804, 15.902], [0.61, 5.901, 15.951], [-9.758, 9.391, 15.83], [-3.961, 4.866, 17.132], [-9.202, 6.297, 17.151], [-7.888, 10.916, 17.183], [-6.612, 5.497, 17.22], [-1.356, 4.217, 17.323], [1.217, 3.609, 17.406], [0.565, 6.244, 18.621], [-0.726, 1.647, 18.638], [-2.046, 6.854, 18.349], [-4.65, 7.497, 18.465], [-7.238, 8.177, 18.414], [-9.846, 8.833, 18.433], [-2.67, 4.64, 19.872], [-0.062, 3.941, 19.956], [-5.308, 5.188, 19.802], [-7.912, 5.892, 19.814], [-6.597, 10.464, 19.815], [2.553, 3.234, 19.91], [-3.339, 7.19, 21.159], [-0.719, 6.548, 21.221], [-5.954, 7.838, 21.145], [-8.56, 8.49, 21.165], [0.586, 1.309, 21.226], [-2.036, 1.97, 21.269], [-2.704, 4.524, 22.564], [-0.038, 3.983, 22.618], [-5.304, 5.237, 22.508], [-7.909, 5.9, 22.527], [-6.612, 10.403, 22.533], [2.565, 3.282, 22.601], [-2.033, 6.866, 23.82], [0.581, 6.23, 24.141], [-4.652, 7.525, 23.808], [-7.272, 8.162, 23.906], [-9.881, 8.784, 23.794], [-0.719, 1.656, 23.922]]}}], "notes_on_the_results": {"notes": ["in 2 of its 4 cells the two crystals have mixed, so the interface isn't abrupt: the barrier there is that of the mixed layer found, and not of the contact's own crystal and face, and the interface energy includes the heat of that reaction, as far as this thin cell and short search let it go", "the search could add or remove atoms at the chemical potentials given, as if from a reservoir, and the interface energy includes what that gained; had the two crystals been their only source, with pure elements left over, the same cells would give 1.05 J/m², or less if those elements reacted in turn"]}, "run_times": ["structure search with the learned potential PET-MAD, 6 runs (88 to 171 atoms): 340 to 970 s each on 16 vCPUs (AMD EPYC, Intel Xeon).", "r²SCAN relaxation in our DFT code, 4 runs (88 to 171 atoms): 140 to 676 s each on 16 vCPUs (AMD EPYC, Intel Xeon).", "r²SCAN single point in our DFT code (171 atoms): 894 s on 16 vCPUs (AMD EPYC).", "r²SCAN single point in our DFT code, 3 runs (88 to 164 atoms): 255 to 432 s each on 16 vCPUs (AMD EPYC, Intel Xeon)."]}